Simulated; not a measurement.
{"formula": "TaMnCo4", "space_group": "F-43m", "property": "plasma frequency and Fermi velocity", "method": {"name": "r²SCAN", "program": "The DFT code and BoltzTraP2 26.3.1", "known_error": "In our tests on 28 metals, its plasma frequencies missed the measured ones by 13% in the median and were mostly too high, most of all in the magnets Fe and FeSn, at 1.7 and 2.6 times the measured."}, "notes": ["BoltzTraP2 interpolated the bands from 104 irreducible k-points. The sums over the Fermi surface are at 300 K, without spin–orbit coupling. The plasma frequency is Drude's, unscreened. All electrons are taken to have one mean free path λ, which isn't calculated. Correlations that make electrons heavier are left out.", "These are the figures of the magnetic order that is given, and can change much with that order.", "The remaining notes are on the crystal's structure and ground state.", "r²SCAN puts the magnetic metals Cr, Fe and Co too low in energy beside many of their compounds, so one that has been made can seem unstable, most of all where that element is among its competing phases.", "r²SCAN can give a metal moments that are too large, or that the real one lacks, and can choose the wrong order."], "values": {"plasma_frequency_eV": 3.78, "rms_fermi_velocity_1e5_m_per_s": 2.85, "resistivity_times_mean_free_path_1e-16_ohm_m2": 10.9, "spin_polarisation_of_current_percent": 27}, "structure": {"cell": {"a": 6.657}, "sites": [["Ta", "4a", 0, 0, 0], ["Mn", "4c", 0.25, 0.25, 0.25], ["Co", "16e", 0.6246, 0.6246, 0.6246]], "relaxed_in": "r²SCAN", "starting_structure": "a calculated one from the Alexandria database"}, "ground_state": {"method": "r²SCAN", "program": "dft", "energy_above_hull_meV_per_atom": 36, "magnetic_order": "ferromagnetic"}, "notes_on_the_results": {"notes": ["The mean plasma frequency is 3.01 eV for the majority spin and 2.28 eV for the minority spin, which add in squares. In these sums the two spins have 0.26 and 0.57 states per eV and atom, with root-mean-square velocities of 4.08 and 2.07 × 10⁵ m/s. With one relaxation time, the current's spin polarisation is 27%, in favour of the majority spin."]}, "run_times": {"this_property": ["r²SCAN single point with band energies, 2 runs (6 atoms, 11×11×11 k-mesh, spin-polarised): 27 s (bands at 45 k-points) and 33 s (bands at 104 k-points) on 4 vCPUs (AMD EPYC).", "r²SCAN single point with band energies (6 atoms, 11×11×11 k-mesh, bands at 320 k-points, spin-polarised): 18 s on 16 vCPUs (AMD EPYC).", "BoltzTraP2, band interpolation and Boltzmann transport, 2 runs (6 atoms, 12 bands): 7 s (45 irreducible k-points) and 8 s (104 irreducible k-points) on 4 vCPUs (AMD EPYC).", "Together these used 9.8 vCPU-minutes."]}}